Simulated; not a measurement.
{"formula": "Ba4PtO6", "space_group": "R-3c", "property": "orbital make-up of the electronic states", "method": {"name": "r²SCAN, with Löwdin's projections of the states", "program": "our DFT code", "known_error": "In our tests on 61 crystals, our DFT code and VASP agreed within 0.05 eV on a centre and 1 point on a share nine times in ten, but another choice of orbitals often changes a share by 10 to 60% of itself, and typically moves a centre by 0.1 eV, or by 0.3 for an early metal's d and 0.7 for a metal's p."}, "notes": ["Our DFT code projects the states on free atoms' orbitals, made orthogonal by Löwdin's method, and our own script averages over energy, so counts and shares are approximate.", "A shell's centre is the mean energy of the middle 80% of its filled states, over all its element's atoms, and its marks are the means around their 10% and 90% points. Its count includes its share of the bonds, so a formally empty shell has one too.", "What a shell has below the lowest energy that is counted, as in the 2s bands of N, O and F, is left out, so its count can be short.", "Energies are from the valence-band top, and states are counted down to −12 eV, or −17 for Ba 5p. A shell may have gaps between its marks, so its centre is a mean and needn't be a level. Weight in a distant band can pull a mark far out, and the centre too.", "The shares of the highest filled and the lowest empty state are means over any states that are degenerate with them. Those within 0.3 eV can differ, since a flatter band nearby can outweigh that state.", "The rest of the states lies in shells that aren't named, such as most elements' outer s, or in no orbital, as between the atoms. Most metals' empty p shells aren't projected on, so their neighbours' counts and shares take in part of that weight.", "The empty d shell of Ba is projected on for the shares, and not for the counts.", "The d shell of Ba is wide enough to take in part of the neighbours' states, so its weight in the filled states can be too high.", "These states are calculated without spin–orbit coupling, which would split Ba 5p and Pt 5d.", "The remaining notes are on the crystal's structure and ground state.", "In our tests on compounds of Rh, Ir, Pd, Pt or Au with oxygen or a halogen, the gap in r²SCAN was typically 30 to 50% narrower than HSE06's, which may itself be too wide."], "structure": {"cell": {"a": 10.242, "c": 12.705}, "sites": [["Ba", "6a", 0, 0, 0.25], ["Ba", "18e", 0.3688, 0, 0.25], ["Pt", "6b", 0, 0, 0], ["O", "36f", 0.0217, 0.1769, 0.4057]], "relaxed_in": "r²SCAN", "starting_structure": "a measured one from the Crystallography Open Database"}, "values": {"filled_shells": {"Ba 5p": {"electrons_per_atom": 5.8, "centre_eV": -11.63, "lower_mark_eV": -12.2, "upper_mark_eV": -10.4}, "Pt 5d": {"electrons_per_atom": 7.7, "centre_eV": -3.66, "lower_mark_eV": -5.2, "upper_mark_eV": -0.4}, "O 2p": {"electrons_per_atom": 5.2, "centre_eV": -2.35, "lower_mark_eV": -4.9, "upper_mark_eV": -0.8}}, "shares_within_0.3_eV_of_the_valence_band_top_percent": {"O 2p": 61, "Pt 5d": 32, "Ba 5d": 3, "the rest": 4}, "shares_within_0.3_eV_of_the_conduction_band_bottom_percent": {"Pt 5d": 36, "O 2p": 31, "Ba 5d": 23, "the rest": 10}, "shares_of_the_highest_filled_state_percent": {"O 2p": 70, "Pt 5d": 25, "Ba 5d": 1, "the rest": 5}, "shares_of_the_lowest_empty_state_percent": {"Ba 5d": 34, "Pt 5d": 31, "O 2p": 25, "the rest": 10}}, "ground_state": {"method": "r²SCAN", "program": "our DFT code", "energy_above_hull_meV_per_atom": 0, "magnetic_order": "none"}, "notes_on_the_results": {"notes": ["The highest energy at which Ba 5p holds most of the states is −10.87 eV, and the next band begins 5.60 eV above that."]}, "run_times": {"this_property": ["Our DFT code, r²SCAN single point with density of states, 2 runs (22 atoms, 4×4×4 k-mesh, 8×8×8 k-mesh for the density of states): 19 to 26 s each on 16 vCPUs (AMD EPYC).", "Of these, the runs added for the analysis of the shells used 6.9 vCPU-minutes.", "Of these, the runs added for the analysis of the band edges used 5.1 vCPU-minutes."]}}